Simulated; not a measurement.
{"formula": "La5Co2", "space_group": "C2/c", "property": "surface energy and work function", "of": {"face": "(1 1 0)", "termination": "La, with Co at 0.88 Å beneath it as cut"}, "method": {"name": "r²SCAN on a slab", "program": "dft", "known_error": "In our r²SCAN tests, work functions were 0.2 eV too low on average and up to 0.7 (37 faces of 16 crystals), and five elements' mean surface energies within 21% of measurement; compounds' are untested."}, "notes": ["The slab has no spin, so any moment that Co would take up at the face is left out.", "The surface stress is rough: in our test on one face of a metal, it went from 0.8 to 1.9 N/m with the mesh and the thickness.", "The cut breaks 20.6 La–La (3.42 to 3.95 Å) and 9.5 La–Co (3.19 to 3.26 Å) bonds per nm², for the two new faces together.", "The slab is bare and stoichiometric. A learned potential (PET-OMat) chose its cut and starting positions, from which r²SCAN relaxed it. A reconstruction may have been missed, and no other thickness was tried.", "The remaining notes are on the crystal's structure and ground state.", "r²SCAN puts the magnetic metals Cr, Fe and Co too low in energy beside many of their compounds, so one that has been made can seem unstable, most of all where that element is among its competing phases."], "structure": {"cell": {"a": 16.585, "b": 6.858, "c": 7.046, "beta": 92.93}, "sites": [["La", "4e", 0, 0.0842, 0.25], ["La", "8f", 0.092, 0.3728, 0.883], ["La", "8f", 0.2156, 0.0705, 0.3478], ["Co", "8f", 0.1095, 0.2163, 0.5921]], "relaxed_in": "r²SCAN", "starting_structure": "a calculated one from the Alexandria database", "slab": {"atoms": 28, "thickness_A": 12.7, "surface_cell": {"a": 7.05, "b": 8.97, "gamma": 92.7}}}, "values": {"surface_energy_J_per_m2": 0.8, "work_function_eV": 2.54, "tensile_surface_stress_averaged_over_directions_N_per_m": 0.3, "outer_atoms_move_out_from_slab_middle_A": {"La": -0.21}}, "ground_state": {"method": "r²SCAN", "program": "dft", "energy_above_hull_meV_per_atom": 29, "magnetic_order": "none"}, "run_times": {"this_property": ["The learned potential PET-OMat, first guess at the structure, which DFT may not use (14 atoms): 10 s on 4 vCPUs (AMD EPYC).", "The learned potential PET-OMat, screening and relaxations of candidate slabs, 3 runs (at most 112 atoms): from 70 s (1 face) to 4.5 min (14 faces) on 16 vCPUs, summing to 7.0 min.", "r²SCAN relaxation in a fixed cell, 4 runs (28 atoms, cell with vacuum): from 77 s (30 k-points, 7 steps) to 2.9 min (30 k-points, 11 steps) on 16 vCPUs (AMD EPYC), summing to 8.1 min.", "r²SCAN single point, 7 runs: from 25 s (14 atoms, 8×8×8 k-mesh) to 8.5 min (28 atoms, 56 k-points, cell with vacuum) on 16 vCPUs, summing to 18 min.", "Together these used 8.8 vCPU-hours.", "These runs were for 4 cuts of its faces together."]}}